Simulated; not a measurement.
{"formula": "Sr5Cr3O12F", "space_group": "P2_1", "property": "a calculation that gave no result", "of": {"calculation": "the phonons' Boltzmann equation", "settings": {"functional": "r2SCAN+U", "temperature": 300, "grain": 100}}, "method": {"name": "the phonons' Boltzmann equation, for the crystal as relaxed in r²SCAN+U (U = 1 eV on Cr)", "program": "dft"}, "notes": ["Those differ slightly, which adds to the error of any difference between the runs, and can by itself fail a check.", "The remaining notes are on the crystal's structure and ground state.", "r²SCAN+U can choose the wrong magnetic order, or give one to a crystal that really has none.", "With a U, an order of the d orbitals can distort a crystal far more than it really does."], "caution": "The crystal's structure or ground state is in some doubt; see the notes after the results.", "structure": {"cell": {"a": 9.952, "b": 7.437, "c": 9.953, "beta": 119.99}, "sites": [["Sr", "2a", 0.0095, 0, 0.2598], ["Sr", "2a", 0.2407, 0.9968, 0.75], ["Sr", "2a", 0.2496, 0.4976, 0.5096], ["Sr", "2a", 0.3331, 0.749, 0.1686], ["Sr", "2a", 0.3337, 0.249, 0.1654], ["Cr", "2a", 0.0304, 0.5003, 0.1309], ["Cr", "2a", 0.3689, 0.4964, 0.8992], ["Cr", "2a", 0.3996, 0.9969, 0.5305], ["O", "2a", 0.0891, 0.3171, 0.2475], ["O", "2a", 0.0942, 0.6829, 0.2478], ["O", "2a", 0.1282, 0.5014, 0.0312], ["O", "2a", 0.1662, 0.9958, 0.9793], ["O", "2a", 0.2507, 0.6781, 0.8367], ["O", "2a", 0.2535, 0.3128, 0.8497], ["O", "2a", 0.3131, 0.0011, 0.3339], ["O", "2a", 0.34, 0.1792, 0.5887], ["O", "2a", 0.3483, 0.8134, 0.5947], ["O", "2a", 0.403, 0.4975, 0.3722], ["O", "2a", 0.4685, 0.5004, 0.0966], ["O", "2a", 0.4796, 0.4977, 0.8133], ["F", "2a", 0.0004, 0.9926, 0.5002]], "relaxed_in": "r²SCAN+U (U = 1 eV on Cr)", "starting_structure": "a calculated one from the Materials Project"}, "ground_state": {"method": "r²SCAN+U", "program": "dft", "energy_above_hull_meV_per_atom": 0, "magnetic_order": "ferromagnetic", "kind_of_order_is_decided_in_this_method": false}, "notes_on_the_results": {"notes": ["It was stopped before it finished.", "The remaining notes are on the crystal's structure and ground state.", "The crystal's structure is within 0.1 Å of space group P6_3.", "The crystal's relaxation began in space group P6_3/m with 42 atoms in the primitive cell, and didn't keep that symmetry.", "The magnetic order is undecided, since the lowest states are too close to rank with confidence.", "The gap depends on the order: in r²SCAN+U and on the same k-points, another state, with opposed spins and no net moment, has a gap that is 0.07 eV wider.", "In our tests on oxides of tetravalent or pentavalent Cr, so narrow a gap in r²SCAN with a U was typically a quarter of HSE06's. So it may be several times too narrow, though the only one that we could set against measurement was too wide."]}, "run_times": {"this_calculation": ["PBEsol+U single point, 3 runs (42 atoms, spin-polarised): from 26 s (16 k-points) to 2.0 min (96 k-points) on 16 vCPUs (AMD EPYC), summing to 3.0 min.", "Drawing of randomly displaced supercells: 8 s on 4 vCPUs (AMD EPYC).", "r²SCAN+U single point, 2 runs (spin-polarised): 2.8 min (126 atoms, 4 k-points) and 3.8 min (210 atoms, 2 k-points) on 16 vCPUs (AMD EPYC).", "r²SCAN+U single point, with its SCF unconverged, 5 runs (spin-polarised): from 18 min (126 atoms, 4 k-points) to 1.7 h (168 atoms, 6 k-points) on 16 vCPUs (AMD EPYC), summing to 6.2 h.", "r²SCAN+U single point, with its SCF unconverged, 5 runs (spin-polarised): from 38 min (168 atoms, 2×2×2 k-mesh) to 3.8 h (210 atoms, 12 k-points) on 32 vCPUs, summing to 9.3 h.", "PBEsol+U search for the lowest filling of the orbitals (42 atoms, 6 k-points, spin-polarised, light settings): 6.5 min on 16 vCPUs (AMD EPYC).", "r²SCAN+U single point, 110 runs (spin-polarised): from 5.2 min (126 atoms, 12 k-points) to 73 min (210 atoms, 12 k-points) on 16 vCPUs (AMD EPYC), summing to 46 h.", "r²SCAN+U single point, 13 runs (spin-polarised): from 12 min (168 atoms, 12 k-points) to 35 min (210 atoms, 12 k-points) on 32 vCPUs (AMD EPYC), summing to 4.7 h.", "r²SCAN+U single point (126 atoms, 4 k-points, spin-polarised): 55 min on 32 vCPUs (Intel Xeon).", "r²SCAN+U single point, 3 runs (spin-polarised): from 27 min (126 atoms, 9 k-points) to 1.8 h (126 atoms, 12 k-points) on 16 vCPUs (AMD EPYC), summing to 3.7 h.", "PBEsol+U relaxation, 2 runs (42 atoms, spin-polarised): 1.8 min (72 k-points, 2 steps) and 2.7 min (36 k-points, 9 steps) on 16 vCPUs (AMD EPYC).", "PBEsol+U single point with band energies, 2 runs (42 atoms, 72 k-points, spin-polarised): 2.3 min (bands at 27 k-points) and 3.0 min (bands at 65 k-points) on 16 vCPUs (AMD EPYC).", "PBEsol+U DFPT permittivity and Born charges with their ground state (42 atoms, 72 k-points, 288-point k-mesh for the field's response in a reduced basis, spin-polarised): 33 min on 32 vCPUs (Intel Xeon).", "r²SCAN+U single point, out of memory, 2 runs (spin-polarised): 23 s (168 atoms, 2×2×2 k-mesh) and 34 s (210 atoms, 12 k-points) on 32 vCPUs (AMD EPYC).", "Together these used 1396 vCPU-hours."]}}